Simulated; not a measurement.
{"formula": "C14H16N2O2S", "space_group": "P-1", "property": "spin–orbit splittings at the band edges", "method": {"name": "r²SCAN with spin–orbit coupling", "program": "dft", "known_error": "In our tests on 11 semiconductors with no atom heavier than tellurium, r²SCAN's split-off energies were typically 5% under the measured ones (in Carrier and Wei, arXiv:cond-mat/0403409), while its gaps are usually too narrow, and its spin splittings have had only one test against measurement (Sakano et al., arXiv:1205.3005)."}, "notes": ["The bands, and so the gap, were made self-consistent with spin–orbit coupling, with no atom moved.", "The crystal has an inversion, which with time reversal keeps every level twofold, so no band's spins are split.", "Coordinates of k are in the reciprocal axes of the conventional cell.", "The remaining notes are on the crystal's structure and ground state.", "In a crystal of molecules, the gap in r²SCAN+rVV10 was typically 35 to 45% narrower than by G₀W₀ in our tests."], "values": {"r²SCAN_gap_without_the_coupling_eV": 2.99, "r²SCAN_gap_with_the_coupling_eV": 2.99, "valence_top_at": "near k = (0.42, 0.58, −0.08)", "conduction_bottom_at": "zone-boundary point k = (0, 0, 0.5)", "valence_spin_splitting_meV": 0, "valence_spin_splitting_coefficient_α_eV_Å": 0, "conduction_spin_splitting_meV": 0, "conduction_spin_splitting_coefficient_α_eV_Å": 0}, "structure": {"cell": {"a": 7.231, "b": 9.194, "c": 10.946, "alpha": 67.81, "beta": 89.51, "gamma": 69.67}, "sites": [["C", "2i", 0.0022, 0.215, 0.0857], ["C", "2i", 0.061, 0.2033, 0.9673], ["C", "2i", 0.0962, 0.083, 0.2074], ["C", "2i", 0.1811, 0.551, 0.6944], ["C", "2i", 0.2148, 0.0594, 0.9712], ["C", "2i", 0.2507, 0.9373, 0.212], ["C", "2i", 0.3092, 0.9274, 0.093], ["C", "2i", 0.3283, 0.1858, 0.5982], ["C", "2i", 0.3238, 0.4073, 0.6685], ["C", "2i", 0.3497, 0.3477, 0.2157], ["C", "2i", 0.3538, 0.7941, 0.347], ["C", "2i", 0.3636, 0.5401, 0.3101], ["C", "2i", 0.4673, 0.2732, 0.1252], ["C", "2i", 0.4773, 0.6325, 0.3338], ["H", "2i", -0.0147, 0.3043, 0.8721], ["H", "2i", 0.0493, 0.0923, 0.2994], ["H", "2i", 0.1198, 0.6736, 0.917], ["H", "2i", 0.0306, 0.5851, 0.6491], ["H", "2i", 0.1821, 0.5124, 0.8022], ["H", "2i", 0.0865, 0.338, 0.6464], ["H", "2i", 0.197, 0.4313, 0.1694], ["H", "2i", 0.238, 0.7742, 0.409], ["H", "2i", 0.2224, 0.6613, 0.6579], ["H", "2i", 0.26, 0.0486, 0.8794], ["H", "2i", 0.3436, 0.2508, 0.3102], ["H", "2i", 0.3999, 0.1949, 0.1033], ["H", "2i", 0.3796, 0.8058, 0.8269], ["H", "2i", 0.4285, 0.8153, 0.0947], ["H", "2i", 0.4106, 0.9284, 0.4555], ["H", "2i", 0.4695, 0.3727, 0.0312], ["O", "2i", 0.1977, 0.5535, 0.3428], ["O", "2i", 0.4514, 0.4453, 0.2431], ["N", "2i", 0.2363, 0.3055, 0.6468], ["N", "2i", 0.4809, 0.8428, 0.4152], ["S", "2i", 0.1986, 0.0872, 0.5554]], "relaxed_in": "r²SCAN+rVV10", "starting_structure": "a measured one from the Crystallography Open Database"}, "ground_state": {"method": "r²SCAN+rVV10", "program": "dft", "energy_above_hull_meV_per_atom": 163, "magnetic_order": "none"}, "notes_on_the_results": {"notes": ["Without the coupling, neither edge is a threefold level that lies clear of the other bands, so no split-off energy is given.", "The remaining notes are on the crystal's structure and ground state.", "Its volume ends 8% smaller than in the measured structure from which it began. The calculation leaves out thermal and zero-point expansion."]}, "run_times": {"this_property": ["r²SCAN single point, 2 runs (70 atoms): 17 s (24 k-points) and 36 s (64 k-points) on 16 vCPUs (Intel Xeon).", "r²SCAN single point with band energies, 2 runs (70 atoms, 24 k-points): 24 s (bands at 53 k-points) and 42 s (bands at 93 k-points) on 16 vCPUs (Intel Xeon).", "r²SCAN+SOC single point with band energies (70 atoms, 24 k-points, with a search for the band edges over many further k-points): 48 s on 16 vCPUs (Intel Xeon).", "Together these used 45 vCPU-minutes."]}}